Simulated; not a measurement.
{"fragment": "SiHI2", "formula": "SiHI2", "covered_by": "Mo*, 24 in the cell, or 19.4 a nm²", "face": "tetragonal MoSi₂(112)", "about": "Part of a network of reactions for the thermal atomic layer deposition of MoSi2 on itself. The slab was cut from the crystal at rev-vdW-DF2's lattice (a = 3.215, c = 7.867 Å), and is 8.3 Å thick, with its lowest 57% of atoms held and Si outermost. In rev-vdW-DF2 it had the lowest surface energy of 19 endings of 9 low-index faces that aren't polar, each in its smallest cell, at chemical potentials midway between those of the film's equilibria with its two neighbouring solids. In rev-vdW-DF2's tests of this slab with Cl, CO and an adatom, a finer k-mesh than the energies' moved an energy of adsorption by up to 0.02 eV (1.8%), a wider cell (where the site was the same) by 0.03 eV (2.3%), and more held layers by 0.09 eV (7.4%), where the percentages are of those energies' mean size. Its outer atoms shift off their symmetric places, in patterns that lie within 0.02 eV a cell of one another. The film is taken to be this form of the crystal, though it may grow in another, or be amorphous.", "method": "Plane-wave PAW DFT in our DFT code. rev-vdW-DF2 made the structures and vibrations, from starts that learned potentials proposed, and r²SCAN+rVV10, optB88-vdW and RPBE are single points on those structures. optB88-vdW is close kin to rev-vdW-DF2, so their agreement shows little. RPBE has no dispersion, so it binds large fragments too weakly, to the slab and to each other. A star marks what is adsorbed. Energies are electronic, with no zero-point energy unless they say so. PET-MAD ran with D3 dispersion. The slab is Mo24Si60, with its lowest 48 atoms held, in a cell of 1.24 nm² by 27.5 Å, with a dipole correction. Its k-mesh is 2×2 shifted for structures and 3×3 for energies, which are extrapolated from a Gaussian smearing of 0.2 eV. Each energy had a search for lower electronic states. rev-vdW-DF2's also tested for a magnet, and the other methods have spin only where it found one. In a bond or a structure the slab's atoms are marked (s) and the layer's (l), and z is from the slab's highest atom under the layer alone. Atoms count as bonded within 1.22 times the sum of their covalent radii plus 0.1 Å, and hollows of different stacking aren't told apart. Wavenumbers are with the slab held still, so by the reduced mass the stretch of a bond to one of its atoms is too low, by up to about half where that atom is much the lighter. The layer is held still too, so the stretch of a heavy atom's bond to one of its light atoms can be several times too low. The layer serves as the surface. Its atoms stay near their places in the lowest arrangement found in which all touch the slab, and none of the slab's moves by over about 1.8 Å. Each energy is taken against that layer alone. Whatever the equation names is added to the whole layer. Whether such a layer would form, or last at a process's temperature, isn't tested here.", "the_layer_alone_in_rev-vdW-DF2": {"copies_by_their_bonds": {"Mo to 1 Si": 9, "Mo to 2 Mo and 5 Si": 6, "Mo to 1 Mo and 2 Si": 3, "Mo to 1 Mo and 3 Si": 3, "Mo to 2 Si": 3}, "contacts_of_bonding_length_between_copies": {"Mo–Mo": 73}}, "known_errors": ["Against 9 binding energies of H, O and small molecules on Ru, Rh and Ir, derived from measurements, the mean absolute error was 0.33 eV (29% of the mean size) in rev-vdW-DF2, 0.49 (43%) in r²SCAN+rVV10, 0.33 (29%) in optB88-vdW and 0.29 (25%) in RPBE. In rev-vdW-DF2, all of them were too strong. RPBE's error is mostly that of NH₃ and two alkanes, which it binds too weakly or not at all. In rev-vdW-DF2, 7 differences between them of over 0.2 eV (0.61 on average) were 25% off, and 100% had the right sign. So rev-vdW-DF2 missed our pass mark (0.2 eV and 25%, with differences under 50% off and 85% right in sign). Trends between faces are barely tested. No measured case had a halogen, a precursor or a large ligand, or was on Mo or a compound.", "That check is of clean faces. Among spectators only two values were checked, water's binding among O on Ru and CO's barrier to burning among O on Rh (with 0.44 of a layer, against the measured 0.5), and the mean absolute error was 0.18 eV (20% of the mean size) in rev-vdW-DF2, 0.33 (37%) in r²SCAN+rVV10, 0.18 (21%) in optB88-vdW and 0.27 (30%) in RPBE. These are too few for a pass.", "A lower arrangement may exist. A fragment that is no step's reactant has seldom had such a start.", "Of 161 random states and tops on covered faces, a search twice as long from another seed found one lower by over 0.1 eV for 29 (18%), by 1.12 eV at most, and only a higher one for 25. It found one for 1 of the 2 that had none.", "In 14 random cases with no spin in the narrower cells, VASP's r²SCAN+rVV10 gave the saddles' heights over their two ends within 0.008 eV of this program's on average (1.0% of their mean size), and 0.04 eV at worst."], "search": "The learned potential PET-MAD relaxed 112 starts, and then 64 changes to the lowest. Another learned potential relaxed the lowest again, with more starts. DFT relaxed 3 of the proposed structures.", "reaction": "2 HI(g) + SiH4(g) → SiHI2* + 2.5 H2(g)", "its_energy_eV": {"covered": {"rev-vdW-DF2": -4.74, "r²SCAN+rVV10": -5.05, "optB88-vdW": -4.78, "RPBE": -3.66, "range": "1.39 eV, 30% of their mean size (0.31 eV without RPBE)", "signs": "agree"}}, "in_rev-vdW-DF2": {"bonded": "I to 1 Mo (×2); Si to 3 Mo", "bonds_to_the_slab_Å": {"I1–Mo(l)": [2.74], "Si2–Mo(l)": [2.38, 2.98, 2.98], "I4–Mo(l)": [2.73]}, "own_bonds_Å": {"I1–Si2": 2.74, "Si2–H3": 1.5, "Si2–I4": 2.85}, "bader_charge_e": -0.51, "bader_charges_e": {"I1": -0.39, "Si2": 0.89, "H3": -0.62, "I4": -0.39}, "work_function_eV": {"the_layer_alone": 4.26, "with_it": 4.32}, "wavenumbers_cm-1": "22 28 35 57 104 108 146 173 315 562 599 2105", "structure_Å": "I1 0.00 0.00 5.61; Si2 0.37 -2.40 4.34; H3 -0.29 -3.20 5.42; I4 2.91 -2.91 5.52; Mo(l) -0.24 0.12 2.89; Mo(l) 2.83 -3.05 2.80; Mo(l) 0.54 -2.18 1.97"}, "notes": ["So that value says nothing of the layer's effect, and isn't given."], "doubts": ["Some of these results are doubtful; see the notes after them."], "notes_on_the_results": {"doubts": ["In rev-vdW-DF2 1 of 3 starts of SiHI2* didn't stay as they were. The lowest of those became SiH* + 2 I*, 2.35 eV below the given state, which may be short-lived."]}, "run_times": ["a search for a fragment's layers with the learned potential PET-MAD (112 atoms): 2,851 s on 16 vCPUs (AMD EPYC).", "anneals by molecular dynamics, and relaxations with a learned potential, and not DFT (108 atoms): 99 s on one shared H100.", "relaxations with a learned potential, and not DFT, 2 runs (108 to 112 atoms): 1 to 34 s each on one shared H100.", "rev-vdW-DF2 relaxation of a slab in our DFT code, 7 runs (108 to 112 atoms): 120 to 426 s each on 16 vCPUs (AMD EPYC).", "rev-vdW-DF2 single point on a slab in our DFT code, with a search for lower electronic states, 5 runs (108 to 112 atoms): 69 to 892 s each on 16 vCPUs (AMD EPYC, Intel Xeon).", "a search for a fragment's poses with the learned potential PET-MAD (112 atoms): 1,691 s on 16 vCPUs (Intel Xeon).", "r²SCAN+rVV10 single point on a slab in our DFT code, with a search for lower electronic states, 2 runs (108 to 112 atoms): 256 to 521 s each on 16 vCPUs (AMD EPYC, Intel Xeon).", "optB88-vdW single point on a slab in our DFT code, with a search for lower electronic states, 2 runs (108 to 112 atoms): 89 to 135 s each on 16 vCPUs (AMD EPYC, Intel Xeon).", "RPBE single point on a slab in our DFT code, with a search for lower electronic states, 2 runs (108 to 112 atoms): 49 to 173 s each on 16 vCPUs (AMD EPYC, Intel Xeon).", "rev-vdW-DF2 force constants of an adsorbate by finite differences in our DFT code (112 atoms): 376 s on 16 vCPUs (AMD EPYC)."]}